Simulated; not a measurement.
{"formula": "C30H41KO6Si", "space_group": "R3m", "property": "band gap", "method": {"name": "HSE06, without phonons or spin–orbit coupling, but for the values that name the coupling", "program": "dft", "known_error": ""}, "notes": ["Coordinates of k are in the reciprocal axes of the conventional cell."], "values": {"band_gap_eV": 3.9, "gap_type": "indirect, but nearly direct", "valence_top_at": "zone-boundary point k = (0, 1, 0.5)", "conduction_bottom_at": "zone-boundary point k = (0.5, 0, 0.5)", "least_direct_gap_eV": 3.92, "least_direct_gap_at": "zone-boundary point k = (0.5, 0, 0.5)", "band_gap_with_spin_orbit_eV": 3.9}, "structure": {"cell": {"a": 14.141, "c": 13.601}, "sites": [["K", "3a", 0, 0, 0.0002], ["H", "3a", 0, 0, 0.1959], ["H", "3a", 0, 0, 0.4301], ["H", "9b", 0.0848, 0.9152, 0.1541], ["H", "9b", 0.0891, 0.9109, 0.4679], ["H", "9b", 0.1854, 0.8146, 0.1476], ["H", "9b", 0.1905, 0.8095, 0.463], ["H", "9b", 0.2388, 0.7612, 0.3026], ["H", "18c", 0.0299, 0.4339, 0.2978], ["H", "18c", 0.0499, 0.2717, 0.8641], ["H", "18c", 0.0982, 0.3655, 0.9643], ["H", "18c", 0.1063, 0.3896, 0.7366], ["Si", "3a", 0, 0, 0.314], ["C", "9b", 0.0791, 0.9209, 0.3113], ["C", "9b", 0.1077, 0.8923, 0.2223], ["C", "9b", 0.1103, 0.8897, 0.3976], ["C", "9b", 0.1645, 0.8355, 0.2181], ["C", "9b", 0.1672, 0.8328, 0.3951], ["C", "9b", 0.1945, 0.8055, 0.3051], ["C", "18c", 0.0561, 0.2786, 0.9447], ["C", "18c", 0.1112, 0.3886, 0.656], ["O", "9b", 0.1139, 0.8861, 0.9807], ["O", "9b", 0.2223, 0.7777, 0.6257]], "relaxed_in": "r²SCAN+rVV10", "starting_structure": "a measured one from the Crystallography Open Database"}, "ground_state": {"method": "r²SCAN+rVV10", "program": "dft", "energy_above_hull_meV_per_atom": 255, "band_gap_eV": 3.05, "magnetic_order": "none"}, "notes_on_the_results": {"notes": ["Spin–orbit coupling doesn't change the gap in r²SCAN on this structure, and so is taken not to change HSE06's."]}, "run_times": {"this_property": ["HSE06 single point (79 atoms, 2×2×2 k-mesh): 17 s on 16 vCPUs (AMD EPYC).", "r²SCAN single point, 2 runs (79 atoms): 11 s (3×3×3 k-mesh) and 19 s (54 k-points) on 16 vCPUs (AMD EPYC).", "r²SCAN single point with band energies, 2 runs (79 atoms, 3×3×3 k-mesh): 27 s (bands at 28 k-points) and 49 s (bands at 47 k-points) on 16 vCPUs (AMD EPYC).", "r²SCAN+SOC single point with band energies (79 atoms, 3×3×3 k-mesh, with a search for the band edges over many further k-points): 1.8 min on 16 vCPUs (AMD EPYC).", "Together these used 61 vCPU-minutes.", "Of these, the runs added for a study of the band edges with spin–orbit coupling (methods run: r²SCAN, r²SCAN+SOC) used 57 vCPU-minutes.", "A calculation may also rest on runs that weren't added for it."]}}